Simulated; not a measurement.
{"formula": "HfZr2Au4Sn4", "space_group": "I-42m", "property": "Bader charges", "method": {"name": "r²SCAN, with Bader's analysis of the density", "program": "our DFT code", "known_error": "In our tests on over 100 crystals, our DFT code's and VASP's mean charges of an element differed by 0.01 e in the median, and by about 0.3 e at most, in perchlorates, where our DFT code's match a calculation with all the electrons."}, "notes": ["A Bader charge is not an oxidation state: in a salt it's usually smaller, and in an alloy it also counts how the atoms share the space.", "Our own script averages the atoms' charges, and gives any maximum of the density on a bond between two like atoms of a non-metal or metalloid to those atoms.", "The values leave out spin–orbit coupling.", "The remaining notes are on the crystal's structure and ground state.", "In an intermetallic compound, boride, carbide or silicide of a transition metal, the gap in r²SCAN can be too wide as well as too narrow."], "values": {"mean_charges_e": {"Hf": 1.8, "Zr": 1.7, "Au": -1.5, "Sn": 0.2}, "mean_basin_volumes_Å3": {"Hf": 15.4, "Zr": 15.6, "Au": 28.8, "Sn": 26.2}}, "structure": {"cell": {"a": 6.431, "c": 12.877}, "sites": [["Hf", "2a", 0, 0, 0], ["Zr", "4d", 0, 0.5, 0.25], ["Au", "8i", 0.2375, 0.2375, 0.1267], ["Sn", "4c", 0, 0.5, 0], ["Sn", "4e", 0, 0, 0.2661]], "relaxed_in": "r²SCAN", "starting_structure": "a calculated one from the Open Quantum Materials Database"}, "ground_state": {"method": "r²SCAN", "program": "our DFT code", "energy_above_hull_meV_per_atom": 0, "magnetic_order": "none"}, "run_times": {"this_property": ["Our DFT code, r²SCAN single point with Bader charges (11 atoms, 147 k-points): 28 s on 4 vCPUs (AMD EPYC)."]}}